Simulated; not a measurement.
{"formula": "CdIn4As4Se", "space_group": "R3m", "property": "dielectric response", "method": {"name": "r²SCAN perturbation theory for the field, and r²SCAN+rVV10 finite displacements for the vibrations, at 0 K", "program": "dft", "known_error": "In our tests against measurements, in r²SCAN, electronic permittivities were typically 5% off (81 crystals)."}, "caution": "Some of these results are doubtful; see the notes after them.", "values": {"static_permittivity": null, "electronic_permittivity": null, "ionic_permittivity": null, "refractive_index": null, "principal_refractive_indices": null, "birefringence": null, "reflectance_below_the_gap": null, "electronic_polarisability_Å3_per_formula_unit": null, "static_permittivity_tensor": null, "electronic_permittivity_tensor": null, "born_charges_e": null, "infrared_active_frequencies_cm-1": null, "permittivity_that_each_adds": null, "other_optical_frequencies_cm-1": null, "highest_polar_longitudinal_frequency_cm-1": null}, "structure": {"cell": {"a": 4.299, "c": 52.852}, "sites": [["Cd", "3a", 0, 0, 0], ["In", "3a", 0, 0, 0.1983], ["In", "3a", 0, 0, 0.3986], ["In", "3a", 0, 0, 0.5978], ["In", "3a", 0, 0, 0.7984], ["As", "3a", 0, 0, 0.049], ["As", "3a", 0, 0, 0.2484], ["As", "3a", 0, 0, 0.4488], ["As", "3a", 0, 0, 0.8486], ["Se", "3a", 0, 0, 0.6474]], "relaxed_in": "r²SCAN+rVV10", "starting_structure": "a calculated one, made by putting other elements into a structure from the Materials Project or the Crystallography Open Database and relaxing it with the learned potential PET-OMat"}, "ground_state": {"method": "r²SCAN+rVV10", "program": "dft", "energy_above_hull_meV_per_atom": 8, "magnetic_order": "none"}, "notes_on_the_results": {"notes": ["The numbers that follow are only as calculated, and are too unsure to count as results. In r²SCAN+rVV10 the least direct gap is only 0.14 eV, which is too small for us to rely on the response to a field.", "Electronic permittivity ε∞, with the ions held: 12.77 in the plane of a and b and 11.40 along c, with a mean of 12.31. Well below the gap and above the vibrations, the mean gives a refractive index of 3.509, and the birefringence is 0.198, with the lower index for a field along c. The least direct gap is only 0.14 eV in r²SCAN, whose gaps are usually too narrow, so the electronic permittivity and the figures that follow from it may be too large. In our tests r²SCAN's ε∞ was 7% above measurement in GaAs, but 29% in Cu₂O, whose band edge has d states.", "Born charges in e, as means over directions, with their range over an element's sites: Cd +2.29, In +2.48 to +2.84, As −2.52 to −2.42, Se −2.72.", "Static permittivity, with the ions free and the cell held: 15.7 in the plane of a and b and 14.7 along c, with a mean of 15.4. Of the 3.07 that the ions add to the mean permittivity, 0.80 comes from the vibration at 202 cm⁻¹ (kinetic energy 35% Se, 30% In and 28% As), 0.60 from that at 216 cm⁻¹ (62% As and 38% In) and 0.53 from that at 154 cm⁻¹ (64% Se and 36% Cd). The polar vibrations' mean frequency, weighted by what each adds and taken over inverse squares, is 196 cm⁻¹. That leaves out those under 154 cm⁻¹, which together add only 0.08.", "Optical vibrations at Γ, without the longitudinal shift, run from 29 to 228 cm⁻¹, and number 27. The lowest optical vibration's kinetic energy is 45% In, 26% As, 18% Cd and 11% Se, and the highest one's 53% As and 35% In. With the field that a long polar wave brings, the highest frequency in any direction is 235 cm⁻¹, and that vibration's kinetic energy is 60% As and 39% In.", "The remaining notes are on the crystal's structure and ground state.", "In r²SCAN+rVV10, a gap as narrow as this crystal's is often half the real one, or less."]}, "run_times": {"this_property": ["r²SCAN+rVV10 finite-difference Γ-point phonons with their ground state (10 atoms, 169 k-points): 2.4 min on 16 vCPUs (AMD EPYC).", "r²SCAN DFPT permittivity and Born charges with their ground state (10 atoms, 169 k-points, 800-point k-mesh for the density and further k-points of its own for the field's response): 3.1 min on 16 vCPUs (AMD EPYC).", "Together these used 87 vCPU-minutes."]}}